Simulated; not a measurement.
{"material": "amorphous SiO₂/largely crystalline HfO₂ with an oxide layer of 50% Al and 50% P", "family": "dipole layers between amorphous silica and largely crystalline hafnia", "design": {"dopant": "P", "codopant": "Al", "share": 50}, "added_cations_1e14_per_cm2": {"Al": 3.63, "P": 3.63}, "method": "Learned potentials made this structure. NEP89 quenched the two films, and PET-MAD relaxed them, and then, with every mass set to 25 u, melted the middle of the stack at 5000 K, held it at 3200 K for 4.5 ps, cooled it to 1400 K in 9 ps and then to 100 K, and relaxed it. r²SCAN at 500 eV (PAW, Γ point, dipole correction) then relaxed it for up to 12 steps, towards 0.12 eV/Å. Atoms tagged 0 stayed where the potentials put them, and those tagged 2 moved as one body. The undoped stacks' and crystalline oxides' values were calculated beforehand in the DFT code, with the same PAW files. A threshold shift is the vacuum step of a blank, which is the same stack with a layer of HfO₂, less this stack's. In trials with P alone, no chain of bonds joined the silica to the hafnia in 3 of 16 cells. The shift of such a cell is that of two separate faces with the oxide between them, and not of a bonded gate stack.", "check_against_measurements": "This method missed its check: for six elements, differences between mean shifts were 0.32 V off, where 0.25 was allowed and predicting no change gives 0.44. That supports a large change's direction, and not its size. The other quantities are unchecked. Measured with Al alone, in other stacks: +40 mV for each 10¹⁴/cm² (Suarez-Segovia et al., IEEE Electron Device Letters), and +0.12 V for 0.56 nm of its oxide (Zheng et al., IEEE Transactions on Electron Devices, 2022). No measured shift was compared for P.", "limits": "There is no silicon channel, gate metal or fixed charge, and the layer was put at the interface by hand. The potentials have no explicit long-range electrostatics. PET-MAD's energies favour large dipoles more than r²SCAN's do, so it probably exaggerates differences between layers. The slab's free faces can set its gap. The melt's height is fixed by an assumed volume for each oxide, which the added thickness mostly repeats.", "note": "This is one small glass. Its step scatters from glass to glass by 0.6 to 1.2 V, depending on the layer, so only the mean of many is a prediction. A state's shares are as the DFT code divides it among the atoms, and another division would give other shares.", "zero_of_the_shifts": "The blank only adds HfO₂ to HfO₂, which should shift nothing, yet its vacuum step lies 0.26 ± 0.05 V from that of the stack with no layer, for an unknown cause. So the zero of these shifts is unsure by about that much, and those from the blank were mostly more negative than the measured ones. This layer's mean shift is negative from the blank and positive from the stack with no layer, so the calculation doesn't show which way it moves a threshold.", "threshold_shift_of_all_cells_V": {"mean": -0.025, "standard_error": 0.11, "cells": 124, "mean_from_the_stack_with_no_layer": 0.246}, "r2SCAN": {"vacuum_step_hafnia_less_silica_eV": -1.462, "slab_gap_eV": 3.966, "highest_filled_state_shares": {"Si": 0.0, "O": 0.95, "Hf": 0.01, "Al": 0.04, "P": 0.0}, "lowest_empty_state_shares": {"Si": 0.0, "O": 0.39, "Hf": 0.61, "Al": 0.0, "P": 0.0}, "threshold_shift_V": 0.057, "largest_force_left_eV_per_angstrom": 0.117, "dopants": {"Al": {"effective_coordination_number": 3.98, "oxygen_bond_angstrom": 1.775, "share_of_its_oxygens_on_Si": 0.36, "share_of_its_oxygens_on_Hf": 0.36}, "P": {"effective_coordination_number": 3.96, "oxygen_bond_angstrom": 1.533, "share_of_its_oxygens_on_Si": 0.0, "share_of_its_oxygens_on_Hf": 0.67}}, "Si_O_Si_bridges": 46, "oxygens_on_one_Si": 4, "O_O_bonds": 0}, "structure_from_the_learned_potentials": {"cell_angstrom": [10.5, 10.5, 29.0], "elements": "Si O Si O O Si Si O Si O O O O Si O Si O O O O Si O Si O O Si Si Si O O O O Si O O Si O O O Si O O O Si O Si O O O O O O O Si Si O O O O O O O Si Si Si O Si O O Si O O O Hf O O O Hf Hf O Hf O O O O O O O O O O Hf O O O Hf O O O Hf O O O O O Hf O O O Hf O Hf O Hf Hf O Hf O O O O O Hf Hf O Hf Hf O O O Hf O Hf Hf O O Hf O O O Hf O Hf Hf Al O Al O O O O O Al O P O O O P O O O P O P O Al O", "tags": "000011000110111111111010000111101010110101001101010011001110000000001100122111212212122122211111112122112221221221221211122211112212211221222111111111111111111111111111", "positions_angstrom": [[4.75, 7.036, 8.472], [2.42, 5.132, 5.726], [0.911, 1.338, 5.991], [9.968, 1.146, 5.222], [8.11, 1.647, 11.832], [7.383, 5.681, 9.193], [4.015, 5.354, 6.103], [6.361, 6.863, 8.682], [9.177, 10.267, 5.655], [10.304, 8.475, 9.613], [5.821, 0.204, 11.616], [8.077, 5.046, 7.824], [2.056, 3.686, 12.41], [4.344, 0.26, 10.901], [6.457, 4.618, 10.018], [10.38, 8.766, 11.222], [2.891, 4.787, 10.033], [10.02, 7.407, 11.992], [4.577, 0.689, 9.319], [2.353, 8.266, 9.35], [1.52, 4.691, 9.192], [4.184, 5.686, 7.712], [2.634, 8.348, 10.979], [8.884, 2.545, 7.936], [4.571, 6.675, 5.315], [6.017, 2.934, 6.078], [1.333, 4.062, 6.319], [6.69, 1.458, 11.151], [1.396, 9.148, 11.619], [7.228, 4.249, 12.642], [3.93, 9.236, 11.131], [9.097, 10.41, 7.295], [0.592, 3.581, 11.744], [2.568, 8.235, 5.334], [3.319, 1.269, 11.595], [8.727, 3.839, 6.963], [9.505, 9.987, 11.809], [7.031, 1.337, 9.563], [7.56, 3.459, 5.874], [9.129, 6.045, 11.901], [10.188, 4.301, 6.326], [5.609, 2.677, 11.446], [1.618, 2.688, 5.485], [0.97, 7.788, 8.687], [0.904, 6.159, 8.857], [9.531, 1.045, 11.345], [4.386, 8.223, 7.411], [0.087, 2.055, 12.015], [6.209, 0.022, 7.33], [9.786, 0.913, 9.753], [0.701, 8.116, 7.153], [10.209, 9.089, 5.134], [0.548, 3.804, 10.12], [3.64, 5.824, 10.991], [6.171, 10.5, 5.7], [0.667, 1.459, 7.59], [8.455, 6.081, 10.394], [4.634, 4.935, 11.93], [4.39, 6.896, 10.032], [5.818, 1.536, 5.239], [7.659, 10.104, 5.124], [1.819, 3.884, 7.841], [4.148, 8.184, 5.789], [5.887, 1.155, 8.44], [1.2, 8.951, 5.848], [4.926, 4.071, 5.686], [9.696, 1.158, 8.181], [5.078, 9.391, 5.199], [10.057, 4.75, 12.247], [6.097, 4.24, 11.556], [1.77, 10.483, 5.86], [5.759, 2.565, 7.649], [5.729, 5.888, 17.459], [4.224, 2.519, 23.451], [0.223, 9.523, 21.863], [6.813, 4.219, 20.275], [0.519, 5.735, 18.765], [0.828, 9.574, 19.547], [6.889, 7.769, 22.348], [3.055, 9.634, 18.485], [4.226, 6.018, 23.45], [3.08, 0.77, 23.873], [1.715, 0.748, 20.282], [5.522, 7.768, 23.821], [7.206, 9.222, 14.444], [0.225, 6.021, 21.863], [5.474, 9.522, 21.864], [5.961, 5.446, 14.758], [0.27, 4.269, 23.818], [7.999, 2.519, 22.06], [8.002, 6.02, 22.058], [0.55, 3.678, 18.212], [4.263, 7.351, 19.703], [9.511, 8.058, 19.903], [1.655, 7.778, 20.273], [2.582, 6.058, 19.626], [4.827, 9.018, 16.208], [9.515, 3.774, 19.625], [8.33, 4.27, 23.871], [9.517, 6.087, 19.937], [5.471, 2.521, 21.864], [3.082, 7.77, 23.872], [7.68, 8.129, 16.706], [4.183, 4.619, 19.599], [0.22, 2.518, 21.86], [9.475, 2.518, 23.447], [3.079, 4.27, 23.875], [0.595, 8.766, 17.546], [5.521, 4.268, 23.82], [9.478, 9.518, 23.451], [7.322, 0.807, 20.297], [9.474, 6.018, 23.448], [0.273, 0.77, 23.82], [5.772, 5.952, 19.568], [1.638, 4.27, 22.347], [2.752, 9.52, 22.061], [7.876, 2.686, 19.68], [5.474, 6.019, 21.863], [4.3, 2.573, 14.041], [6.738, 7.863, 20.281], [9.705, 2.715, 16.994], [8.332, 0.771, 23.875], [4.226, 9.52, 23.449], [6.888, 0.77, 22.349], [1.793, 4.201, 20.267], [8.028, 9.483, 19.659], [6.62, 9.863, 16.214], [4.504, 3.466, 16.369], [2.749, 2.52, 22.062], [2.752, 6.018, 22.061], [3.226, 2.508, 19.885], [5.522, 0.771, 23.822], [1.638, 0.769, 22.346], [8.426, 7.767, 14.746], [8.348, 5.906, 15.701], [8.0, 9.52, 22.067], [1.64, 7.77, 22.346], [4.444, 0.959, 19.785], [8.331, 7.767, 23.874], [0.272, 7.771, 23.819], [6.888, 4.27, 22.346], [7.911, 6.034, 18.745], [3.395, 10.204, 16.615], [4.753, 9.469, 19.681], [7.416, 6.406, 17.102], [1.998, 9.274, 15.536], [3.496, 2.722, 12.489], [1.106, 6.939, 15.822], [3.286, 5.736, 15.385], [2.669, 6.888, 11.74], [2.111, 2.51, 18.309], [5.134, 1.05, 15.976], [7.508, 4.843, 14.336], [7.884, 3.279, 15.29], [4.19, 2.23, 15.536], [8.24, 6.342, 13.255], [1.33, 4.592, 16.517], [8.009, 0.948, 16.282], [0.822, 8.485, 16.087], [2.754, 6.387, 17.648], [9.622, 0.02, 19.122], [2.834, 1.574, 15.835], [2.138, 5.859, 16.357], [6.331, 9.697, 18.436], [8.25, 2.446, 16.509], [7.364, 2.818, 17.758], [4.881, 5.185, 16.007], [10.126, 8.723, 15.18]]}, "structure_after_r2SCAN": {"cell_angstrom": [10.5, 10.5, 29.0], "elements": "Si O Si O O Si Si O Si O O O O Si O Si O O O O Si O Si O O Si Si Si O O O O Si O O Si O O O Si O O O Si O Si O O O O O O O Si Si O O O O O O O Si Si Si O Si O O Si O O O Hf O O O Hf Hf O Hf O O O O O O O O O O Hf O O O Hf O O O Hf O O O O O Hf O O O Hf O Hf O Hf Hf O Hf O O O O O Hf Hf O Hf Hf O O O Hf O Hf Hf O O Hf O O O Hf O Hf Hf Al O Al O O O O O Al O P O O O P O O O P O P O Al O", "tags": "000011000110111111111010000111101010110101001101010011001110000000001100122111212212122122211111112122112221221221221211122211112212211221222111111111111111111111111111", "positions_angstrom": [[4.75, 7.036, 8.472], [2.42, 5.132, 5.726], [0.911, 1.338, 5.991], [9.968, 1.146, 5.222], [8.126, 1.62, 11.843], [7.366, 5.687, 9.152], [4.015, 5.354, 6.103], [6.361, 6.863, 8.682], [9.177, 10.267, 5.655], [10.316, 8.539, 9.571], [5.778, 0.245, 11.59], [8.077, 5.046, 7.824], [1.891, 3.872, 12.362], [4.3, 0.403, 10.891], [6.39, 4.623, 9.902], [10.372, 8.758, 11.188], [2.761, 4.888, 9.985], [10.106, 7.332, 11.855], [4.556, 0.751, 9.296], [2.356, 8.222, 9.371], [1.404, 4.709, 9.157], [4.184, 5.686, 7.712], [2.619, 8.418, 10.995], [8.884, 2.545, 7.936], [4.571, 6.675, 5.315], [6.017, 2.934, 6.078], [1.333, 4.062, 6.319], [6.73, 1.431, 11.124], [1.363, 9.198, 11.611], [7.075, 4.589, 12.528], [3.853, 9.382, 11.12], [9.097, 10.41, 7.295], [0.434, 3.654, 11.73], [2.568, 8.235, 5.334], [3.339, 1.515, 11.525], [8.727, 3.839, 6.963], [9.471, 9.958, 11.793], [7.063, 1.269, 9.539], [7.56, 3.459, 5.874], [9.025, 6.115, 11.855], [10.188, 4.301, 6.326], [5.738, 2.686, 11.387], [1.618, 2.688, 5.485], [0.97, 7.788, 8.687], [0.804, 6.169, 8.796], [9.544, 1.029, 11.346], [4.386, 8.223, 7.411], [0.07, 2.083, 11.998], [6.209, 0.022, 7.33], [9.802, 0.914, 9.755], [0.701, 8.116, 7.153], [10.209, 9.089, 5.134], [0.407, 3.868, 10.098], [3.55, 5.869, 10.947], [6.171, 10.5, 5.7], [0.667, 1.459, 7.59], [8.399, 6.123, 10.339], [4.45, 4.75, 11.776], [4.411, 6.895, 10.045], [5.818, 1.536, 5.239], [7.659, 10.104, 5.124], [1.819, 3.884, 7.841], [4.148, 8.184, 5.789], [5.887, 1.155, 8.44], [1.2, 8.951, 5.848], [4.926, 4.071, 5.686], [9.696, 1.158, 8.181], [5.078, 9.391, 5.199], [9.833, 4.752, 12.252], [6.034, 4.259, 11.423], [1.77, 10.483, 5.86], [5.759, 2.565, 7.649], [5.137, 6.455, 17.12], [3.517, 3.061, 23.085], [-0.483, 10.065, 21.496], [6.16, 4.718, 19.906], [-0.083, 6.304, 18.358], [0.104, 10.104, 19.184], [6.183, 8.311, 21.982], [2.516, 10.156, 18.054], [3.52, 6.56, 23.084], [2.374, 1.312, 23.507], [0.99, 1.227, 19.914], [4.816, 8.309, 23.454], [6.705, 9.646, 14.126], [-0.481, 6.563, 21.496], [4.768, 10.064, 21.498], [5.591, 6.005, 14.448], [-0.436, 4.811, 23.451], [7.293, 3.061, 21.693], [7.296, 6.561, 21.691], [0.011, 4.223, 17.87], [3.605, 7.874, 19.358], [8.846, 8.609, 19.556], [0.976, 8.305, 19.91], [1.941, 6.629, 19.256], [4.252, 9.574, 15.672], [8.912, 4.366, 19.253], [7.624, 4.811, 23.504], [8.942, 6.63, 19.571], [4.765, 3.062, 21.498], [2.376, 8.312, 23.506], [7.115, 8.622, 16.427], [3.551, 5.141, 19.28], [-0.486, 3.06, 21.494], [8.769, 3.06, 23.081], [2.373, 4.812, 23.509], [0.019, 9.217, 17.211], [4.815, 4.81, 23.454], [8.772, 10.06, 23.085], [6.661, 1.341, 19.942], [8.768, 6.56, 23.082], [-0.433, 1.312, 23.453], [5.138, 6.495, 19.228], [0.932, 4.811, 21.98], [2.046, 10.062, 21.694], [7.307, 3.222, 19.386], [4.768, 6.561, 21.497], [4.241, 2.96, 13.847], [6.043, 8.421, 19.918], [9.229, 3.115, 16.722], [7.626, 1.313, 23.509], [3.519, 10.061, 23.083], [6.182, 1.311, 21.983], [1.123, 4.752, 19.889], [7.35, 10.024, 19.289], [6.07, 10.338, 15.862], [4.077, 4.042, 16.085], [2.043, 3.062, 21.696], [2.046, 6.56, 21.694], [2.69, 3.137, 19.558], [4.816, 1.313, 23.456], [0.932, 1.31, 21.979], [7.89, 8.185, 14.491], [7.884, 6.357, 15.561], [7.294, 10.062, 21.7], [0.934, 8.311, 21.98], [3.774, 1.494, 19.49], [7.625, 8.308, 23.508], [-0.434, 8.312, 23.452], [6.182, 4.811, 21.98], [7.263, 6.576, 18.497], [2.874, 10.764, 16.222], [4.098, 10.014, 19.317], [6.847, 6.916, 16.844], [1.391, 9.876, 15.213], [3.415, 3.055, 12.306], [0.648, 7.485, 15.424], [2.788, 6.221, 15.019], [2.702, 6.967, 11.771], [1.594, 3.08, 17.968], [4.695, 1.596, 15.943], [7.153, 5.286, 14.182], [7.432, 3.716, 15.049], [3.856, 2.754, 15.308], [8.089, 6.673, 13.096], [0.783, 5.121, 16.143], [7.528, 1.368, 15.953], [0.276, 9.001, 15.747], [2.218, 6.884, 17.282], [8.925, 0.557, 18.711], [2.447, 2.158, 15.418], [1.625, 6.364, 15.978], [5.669, 10.221, 18.054], [7.778, 2.848, 16.24], [6.868, 3.226, 17.46], [4.405, 5.738, 15.625], [9.554, 9.193, 14.863]]}, "run_times": ["melt and quench of 2 cells with the learned potential PET-MAD, 64 runs (168 atoms): 2,604 to 7,128 s each on 4 vCPUs (AMD EPYC, Intel Xeon).", "r²SCAN relaxation, 127 runs (168 atoms): 114 to 1,436 s each on 16 vCPUs (AMD EPYC, Intel Xeon).", "HSE06 single point, 4 runs (168 atoms): 409 to 771 s each on 16 vCPUs (AMD EPYC, Intel Xeon)."]}